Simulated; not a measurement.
{"formula": "Y2IrInC", "space_group": "P4/mmm", "property": "electric field gradients and quadrupole couplings", "method": {"name": "r²SCAN", "program": "dft", "known_error": "These runs use's own PAW data, which differ from the ground state's."}, "notes": ["The gradients are for atoms at rest. Vzz is the tensor's principal value of largest size. A coupling is the size of eQVzz/h, for the isotope's tabulated quadrupole moment Q (Stone, IAEA, INDC(NDS)-0833, 2021).", "Spin–orbit coupling is left out, which can move the gradients at and beside Ir and In. In our tests it moved some heavy elements' by next to nothing, and Bi's in Bi₂Se₃ by over half."], "caution": "Some of these results are doubtful; see the notes after them.", "values": {"sites": {"Y": {"Vzz_1e21_V_per_m2": -11.9, "asymmetry": 0.84}, "Ir": {"Vzz_1e21_V_per_m2": -54.8, "asymmetry": 0.0, "Vzz_axis": "along c (towards a neighbouring C)", "isotope": "191Ir", "quadrupole_coupling_size_MHz": 1082, "highest_NQR_line_MHz": 541}, "In": {"Vzz_1e21_V_per_m2": -10.9, "asymmetry": 0.0, "isotope": "115In", "quadrupole_coupling_size_MHz": 203, "highest_NQR_line_MHz": 33.8}, "C": {"Vzz_1e21_V_per_m2": -3.12, "asymmetry": 0.0}}}, "structure": {"cell": {"a": 5.056, "c": 3.91}, "sites": [["Y", "2e", 0, 0.5, 0.5], ["Ir", "1a", 0, 0, 0], ["In", "1c", 0.5, 0.5, 0], ["C", "1b", 0, 0, 0.5]], "relaxed_in": "r²SCAN", "starting_structure": "a calculated one from the Alexandria database"}, "ground_state": {"method": "r²SCAN", "program": "dft", "energy_above_hull_meV_per_atom": 79, "magnetic_order": "none"}, "notes_on_the_results": {"notes": ["By Löwdin's projections in the DFT code, Ir's d orbitals hold 7.74 electrons, and dxy + dx²−y² − (dxz + dyz)/2 − dz² is +0.63, with z along the axis of Vzz. These counts move charge from anions to cations, so they compare only between sites with like neighbours, and to about 0.03 electron. A positive imbalance makes Vzz more positive, but uneven p orbitals, which aren't counted, often outweigh it.", "The gradient at Ir is less sure than the known error says.", "At Y, In and C, a coarser mesh of k-points may change the gradient by up to a quarter, or by 0.04 × 10²¹ V/m² where it is small.", "Where the asymmetry is near 1, Vzz's sign and axis say little."]}, "run_times": {"this_property": ["r²SCAN single point with electric field gradients (5 atoms, 3,840 k-points): 63 s on 4 vCPUs (Intel Xeon).", "r²SCAN single point with electric field gradients on a coarser k-mesh as a check (5 atoms, 1,782 k-points): 13 s on 4 vCPUs (Intel Xeon).", "r²SCAN single point (5 atoms, 882 k-points): 17 s on 4 vCPUs (Intel Xeon).", "Together these used 6.2 vCPU-minutes."]}}